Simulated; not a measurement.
{"formula": "La3Ni", "space_group": "Pnma", "property": "relaxed structure and ground state", "method": {"name": "PBE", "program": "dft", "in_general": "The crystal is relaxed with density functional theory in a plane-wave PAW code, using PBE, a GGA functional, with spin. DFT starts from a learned potential's guess (PET-MAD or PET-OMat) where that lies near the starting structure, and from the starting structure too where the guess goes far. A few collinear magnetic orders are tried wherever a moment survives, and the relaxation keeps the starting symmetry unless such an order lowers it. All this is at 0 K, for perfectly ordered crystals, without zero-point energy, spin–orbit coupling, a Hubbard U or long-range dispersion forces."}, "values": {"volume_Å3_per_atom": 30.38, "density_g_per_cm3": 6.5, "formation_energy_eV_per_atom": -0.187, "band_gap_eV": 0.0, "magnetic_order": "none"}, "structure": {"cell": {"a": 7.175, "b": 10.254, "c": 6.607}, "sites": [["La", "4c", 0.0351, 0.25, 0.1494], ["La", "8d", 0.1697, 0.0681, 0.673], ["Ni", "4c", 0.3798, 0.25, 0.9262]], "relaxed_in": "PBE", "starting_structure": "a calculated one from the Materials Project", "before_relaxation": {"space_group": "Pnma", "cell": {"a": 7.111, "b": 10.253, "c": 6.682}, "sites": [["La", "4c", 0.0423, 0.25, 0.1447], ["La", "8d", 0.1628, 0.0697, 0.6754], ["Ni", "4c", 0.3789, 0.25, 0.9331]]}}, "notes_on_the_results": {"notes": ["Relaxed La₃Ni: space group Pnma, 16 atoms in the primitive cell, 30.38 Å³ per atom, 6.50 g/cm³", "Neighbours: La1 has 2 Ni at 2.88 and 3.02 Å (142° apart) and 10 La at 3.76 to 3.89 Å. La2 has 3 Ni (1 at 2.87, 1 at 2.92 and 1 at 3.66 Å, the nearest two 95° apart) and 10 La at 3.62 to 3.89 Å. Ni has 8 La (6 at 2.87 to 3.02 and 2 at 3.66 Å).", "Formation energy: −0.187 eV per atom, from double hcp La (space group P6_3/mmc) and ferromagnetic fcc Ni (space group Fm-3m).", "Magnetism: no moments. No lower state came from starting with parallel or opposed spins.", "Band gap (PBE): none, so it is a metal. The density of states at the Fermi level, averaged over about 0.1 eV, is 1.16 per eV per atom."]}, "run_times": {"this_calculation": ["PBE single point, 15 runs (16 atoms): from 22 s (24 k-points, spin-polarised) to 86 s (72 k-points, spin-polarised, light settings) on 4 vCPUs (AMD EPYC), summing to 12 min.", "PBE single point, 5 runs (16 atoms, 72 k-points, spin-polarised, light settings): 12 to 26 s each on 16 vCPUs (AMD EPYC), summing to 92 s.", "PBE relaxation (16 atoms, 90 k-points, 5 steps): 22 s on 16 vCPUs (AMD EPYC).", "PBE single point with band energies (16 atoms, 96 k-points, bands at 110 k-points): 36 s on 16 vCPUs (AMD EPYC).", "Together these used 89 vCPU-minutes."]}}